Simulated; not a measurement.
{"material": "Ce(111) on Ti₂N(110) (anti-rutile structure)", "family": "metal films on conducting carbides and nitrides", "design": {"metal": "Ce(111)", "substrate": "Ti2N(110)"}, "interface": "Ce(111) on Ti₂N(110) (anti-rutile structure)", "metal_structure": "fcc", "model": "A clean film on a clean face, at 0 K. It is strained to a common cell with at least six of its atoms to a layer, and never to a smaller one or a multiple of that, even where the two lattices match, so it usually meets the face at many different sites. The work of adhesion is the work to part them, or twice the metal's surface energy if that is less. The contact angle follows from it by the Young–Dupré equation.", "method": "r²SCAN+rVV10 with PAW at 450 eV, in the DFT code. The learned potential PET-MAD searched for the face's reconstruction and the film's placing, and DFT relaxed the lowest that it found, with the ceramic's lower half held and the film's outer layers rigid. There is no dipole correction. Each material's crystal and surface energy, and an insulator's band edges, were calculated once beforehand, and aren't among this design's timed runs.", "check_against_measurements": {"summary": "The work of adhesion was compared with published wetting, mostly read at second hand (Samsonov 1980, Xiao 1996, Nicholas 1998, Frage 2002, and others). Nearly all is of liquid drops, whose works were divided by 0.78, the median ratio of the liquids' measured tensions to the calculated surface energies. Only six pairs on these crystals were scored, too few for a verdict. Changes between Ag, Cu, Co and Ni on TiN were 0.89 J/m² off, against 1.68 for predicting none. The one change of substrate was 2.7 J/m² off, against a single doubtful angle for Co on ZrN, so the least change is supported only for a change of metal. On TiN and TiC, Ag, Cu, Co and Sn came out 0.5 to 1.2 J/m² too high. Pairs that reacted in the laboratory or were disputed were left out, though some are allowed here, such as Co on TiC. The angle was not scored, and the height is unchecked. Those six are all on the rock salt structure. Two that were found later, Cu on Mo₂C and Ag on Ti₂SnC, were missed by 0.1 and 0.2 J/m². The second was calculated to wet fully, so its value is just twice silver's surface energy. The other structures are unchecked, as are films of Sb, Bi and compounds.", "properties": {"work of adhesion": {"bar": "missed, with an error in a change of 1.30 J/m² where at most 0.45 was allowed, on 4 independent changes where 8 were needed", "least_change_taken_as_resolved": "1.5 J/m²"}}}, "caution": "Some of these results are doubtful; see the notes after them.", "work_of_adhesion_J_per_m2": 2.79, "work_to_part_J_per_m2": 2.79, "work_to_part_before_sides_relax_J_per_m2": 3.54, "work_to_part_by_PET_MAD_J_per_m2": 2.56, "given_back_as_sides_relax_J_per_m2": {"film": 0.7, "ceramic": 0.05}, "contact_angle_degrees": 19, "metal_surface_energy_J_per_m2": 1.44, "ceramic_surface_energy_mean_of_both_faces_J_per_m2": 2.87, "first_layer_above_highest_ceramic_atom_angstrom": 1.89, "first_layer_to_nearest_ceramic_atom": {"Ce–Ti": {"least_angstrom": 2.87, "mean_angstrom": 3.05, "film_atoms": 9, "film_atoms_near_the_least": 8, "near_means_within_angstrom": 0.35}, "Ce–N": {"least_angstrom": 2.53, "mean_angstrom": 3.4, "film_atoms": 9, "film_atoms_near_the_least": 4, "near_means_within_angstrom": 0.35}}, "in_the_top_angstrom_of_a_cell_of_the_bare_face": "1 Ti", "area_angstrom2": 84.1, "film_principal_strains": [0.0668, -0.0526], "angle_as_laid_between_film_shortest_in_plane_bond_and_face_shortest_repeat_degrees": 27.1, "k_mesh": [4, 2, 1], "crystals": ["Ti₂N is indexed in P42/mnm, with a = 4.925 Å, c = 3.019 Å, as DFT relaxed it. It started from the Crystallography Open Database's entry 1100031, which PET-MAD relaxed first."], "structure_relaxed_by_PET_MAD": {"cell_angstrom": [[0.0, -6.037, 0.0], [13.93, -3.019, 0.0], [0.0, 0.0, 30.808]], "elements": ["Ti", "Ti", "Ti", "Ti", "N", "N", "N", "N", "Ti", "Ti", "Ti", "Ti", "Ti", "Ti", "Ti", "Ti", "N", "N", "N", "N", "Ti", "Ti", "Ti", "Ti", "Ti", "Ti", "Ti", "Ti", "Ti", "Ti", "Ti", "Ti", "Ti", "Ti", "Ti", "Ti", "N", "N", "N", "N", "N", "N", "N", "N", "Ti", "Ti", "Ti", "Ti", "Ti", "Ti", "Ti", "Ti", "N", "N", "N", "N", "Ti", "Ti", "Ti", "Ti", "Ti", "Ti", "Ti", "Ti", "N", "N", "N", "N", "Ti", "Ti", "Ti", "Ti", "Ce", "Ce", "Ce", "Ce", "Ce", "Ce", "Ce", "Ce", "Ce", "Ce", "Ce", "Ce", "Ce", "Ce", "Ce", "Ce", "Ce", "Ce", "Ce", "Ce", "Ce", "Ce", "Ce", "Ce", "Ce", "Ce", "Ce", "Ce", "Ce", "Ce", "Ce", "Ce", "Ce", "Ce", "Ce", "Ce"], "positions_angstrom": [[3.482, -6.04, 5.5], [3.482, -3.021, 5.5], [10.447, -6.04, 5.5], [10.447, -3.021, 5.5], [3.481, -4.53, 6.791], [3.481, -1.511, 6.791], [10.446, -4.53, 6.791], [10.446, -7.548, 6.791], [1.375, -4.53, 6.793], [1.375, -1.511, 6.793], [8.34, -4.53, 6.793], [8.34, -7.548, 6.793], [5.587, -4.53, 6.791], [5.587, -1.511, 6.791], [12.552, -4.53, 6.791], [12.552, -7.548, 6.791], [6.964, -6.039, 6.722], [6.964, -3.02, 6.722], [13.929, -6.039, 6.722], [13.929, -3.02, 6.722], [3.482, -6.038, 8.202], [3.482, -3.02, 8.202], [10.447, -6.038, 8.202], [10.447, -3.02, 8.202], [6.964, -6.037, 8.864], [6.964, -3.019, 8.864], [13.929, -6.037, 8.864], [13.929, -3.019, 8.864], [4.898, -4.528, 10.272], [4.898, -1.509, 10.272], [11.863, -4.528, 10.272], [11.863, -7.546, 10.272], [2.067, -4.528, 10.272], [2.067, -1.509, 10.272], [9.032, -4.528, 10.272], [9.032, -7.546, 10.272], [6.965, -4.528, 10.272], [6.965, -1.509, 10.272], [0.0, -1.509, 10.272], [0.0, -4.528, 10.272], [3.482, -6.037, 10.272], [3.482, -3.019, 10.272], [10.447, -6.037, 10.272], [10.447, -3.019, 10.272], [6.952, -6.036, 11.694], [6.947, -3.021, 11.697], [13.942, -6.043, 11.692], [13.932, -3.024, 11.69], [3.507, -6.033, 12.351], [3.505, -3.006, 12.35], [10.467, -6.034, 12.32], [10.464, -3.013, 12.32], [3.491, -4.501, 13.782], [3.498, -1.49, 13.796], [10.464, -4.509, 13.757], [10.454, -7.532, 13.758], [1.4, -4.553, 13.696], [1.396, -1.508, 13.791], [8.388, -4.535, 13.702], [8.38, -7.549, 13.661], [5.586, -4.542, 13.811], [5.596, -1.49, 13.828], [12.542, -4.552, 13.689], [12.537, -7.556, 13.757], [6.995, -6.035, 13.826], [6.98, -3.024, 13.81], [13.944, -6.055, 13.817], [13.924, -3.033, 13.817], [3.431, -5.994, 15.144], [3.476, -2.978, 15.158], [10.506, -6.003, 15.096], [10.388, -2.985, 15.105], [15.778, -10.184, 17.588], [14.264, -12.385, 16.368], [13.316, -9.348, 16.369], [19.094, -10.315, 17.559], [18.119, -13.34, 17.645], [21.559, -9.271, 16.355], [20.982, -12.121, 16.324], [25.631, -16.188, 17.614], [23.4, -13.091, 17.694], [15.905, -11.567, 20.064], [14.483, -8.491, 19.559], [12.862, -11.477, 19.543], [19.14, -11.631, 20.088], [17.486, -8.496, 20.135], [22.317, -11.342, 19.573], [20.627, -14.371, 19.62], [25.271, -11.526, 20.106], [23.665, -14.566, 20.171], [15.978, -13.723, 22.64], [14.43, -10.705, 22.64], [12.882, -7.686, 22.64], [19.073, -13.723, 22.64], [17.525, -10.705, 22.64], [22.169, -13.723, 22.64], [20.621, -10.705, 22.64], [25.264, -13.723, 22.64], [23.716, -10.705, 22.64], [15.978, -9.698, 25.308], [14.43, -12.717, 25.308], [12.882, -9.698, 25.308], [19.073, -9.698, 25.308], [17.525, -12.717, 25.308], [22.169, -9.698, 25.308], [20.621, -12.717, 25.308], [25.264, -15.736, 25.308], [23.716, -12.717, 25.308]]}, "structure_relaxed_by_DFT": {"cell_angstrom": [[0.0, -6.037, 0.0], [13.93, -3.019, 0.0], [0.0, 0.0, 30.808]], "elements": ["Ti", "Ti", "Ti", "Ti", "N", "N", "N", "N", "Ti", "Ti", "Ti", "Ti", "Ti", "Ti", "Ti", "Ti", "N", "N", "N", "N", "Ti", "Ti", "Ti", "Ti", "Ti", "Ti", "Ti", "Ti", "Ti", "Ti", "Ti", "Ti", "Ti", "Ti", "Ti", "Ti", "N", "N", "N", "N", "N", "N", "N", "N", "Ti", "Ti", "Ti", "Ti", "Ti", "Ti", "Ti", "Ti", "N", "N", "N", "N", "Ti", "Ti", "Ti", "Ti", "Ti", "Ti", "Ti", "Ti", "N", "N", "N", "N", "Ti", "Ti", "Ti", "Ti", "Ce", "Ce", "Ce", "Ce", "Ce", "Ce", "Ce", "Ce", "Ce", "Ce", "Ce", "Ce", "Ce", "Ce", "Ce", "Ce", "Ce", "Ce", "Ce", "Ce", "Ce", "Ce", "Ce", "Ce", "Ce", "Ce", "Ce", "Ce", "Ce", "Ce", "Ce", "Ce", "Ce", "Ce", "Ce", "Ce"], "positions_angstrom": [[3.482, -6.04, 5.5], [3.482, -3.021, 5.5], [10.447, -6.04, 5.5], [10.447, -3.021, 5.5], [3.481, -4.53, 6.791], [3.481, -1.511, 6.791], [10.446, -4.53, 6.791], [10.446, -7.548, 6.791], [1.375, -4.53, 6.793], [1.375, -1.511, 6.793], [8.34, -4.53, 6.793], [8.34, -7.548, 6.793], [5.587, -4.53, 6.791], [5.587, -1.511, 6.791], [12.552, -4.53, 6.791], [12.552, -7.548, 6.791], [6.964, -6.039, 6.722], [6.964, -3.02, 6.722], [13.929, -6.039, 6.722], [13.929, -3.02, 6.722], [3.482, -6.038, 8.202], [3.482, -3.02, 8.202], [10.447, -6.038, 8.202], [10.447, -3.02, 8.202], [6.964, -6.037, 8.864], [6.964, -3.019, 8.864], [13.929, -6.037, 8.864], [13.929, -3.019, 8.864], [4.898, -4.528, 10.272], [4.898, -1.509, 10.272], [11.863, -4.528, 10.272], [11.863, -7.546, 10.272], [2.067, -4.528, 10.272], [2.067, -1.509, 10.272], [9.032, -4.528, 10.272], [9.032, -7.546, 10.272], [6.965, -4.528, 10.272], [6.965, -1.509, 10.272], [0.0, -1.509, 10.272], [0.0, -4.528, 10.272], [3.482, -6.037, 10.272], [3.482, -3.019, 10.272], [10.447, -6.037, 10.272], [10.447, -3.019, 10.272], [6.952, -6.035, 11.682], [6.945, -3.022, 11.682], [13.933, -6.042, 11.683], [13.922, -3.024, 11.682], [3.504, -6.028, 12.348], [3.504, -2.995, 12.351], [10.471, -6.037, 12.329], [10.465, -3.018, 12.33], [3.489, -4.477, 13.757], [3.496, -1.481, 13.77], [10.466, -4.519, 13.75], [10.455, -7.54, 13.747], [1.403, -4.552, 13.703], [1.383, -1.507, 13.786], [8.378, -4.533, 13.724], [8.38, -7.551, 13.663], [5.588, -4.534, 13.815], [5.6, -1.484, 13.802], [12.539, -4.551, 13.719], [12.545, -7.555, 13.764], [6.987, -6.032, 13.794], [6.977, -3.021, 13.779], [13.944, -6.055, 13.796], [13.926, -3.032, 13.79], [3.456, -5.984, 15.098], [3.478, -2.952, 15.139], [10.456, -6.025, 15.089], [10.416, -3.002, 15.097], [15.831, -10.224, 17.497], [14.325, -12.345, 16.347], [13.381, -9.223, 16.36], [18.934, -10.097, 17.555], [18.152, -13.348, 17.57], [21.505, -9.284, 16.336], [20.964, -12.028, 16.312], [25.644, -16.043, 17.612], [23.296, -12.965, 17.655], [15.924, -11.381, 19.961], [14.454, -8.221, 19.833], [12.853, -11.229, 19.73], [19.072, -11.405, 19.971], [17.512, -8.368, 20.033], [22.241, -11.204, 19.775], [20.638, -14.24, 19.846], [25.304, -11.355, 19.979], [23.661, -14.382, 20.021], [15.98, -14.133, 22.462], [14.432, -11.114, 22.462], [12.884, -8.096, 22.462], [19.076, -14.133, 22.462], [17.528, -11.114, 22.462], [22.171, -14.133, 22.462], [20.623, -11.114, 22.462], [25.266, -14.133, 22.462], [23.719, -11.114, 22.462], [15.98, -10.108, 25.13], [14.432, -13.127, 25.13], [12.884, -10.108, 25.13], [19.075, -10.108, 25.13], [17.528, -13.127, 25.13], [22.171, -10.108, 25.13], [20.623, -13.127, 25.13], [25.266, -16.145, 25.13], [23.719, -13.127, 25.13]]}, "notes_on_the_results": {"warnings": ["The first layer's atoms have moved sideways against one another by 0.6 Å in rms, so that layer has turned or rearranged under the rest of the film, and the results are for that structure. In PET-MAD this placing takes 2.56 J/m² to part, against a median of 2.51 for all 16."]}, "run_times": ["search of a film's placings with PET-MAD (108 atoms): 58 s on 16 vCPUs (Intel Xeon).", "r²SCAN+rVV10 relaxation of a slab, 8 runs (36 to 108 atoms): 2,142 to 5,211 s each on 16 vCPUs (AMD EPYC).", "r²SCAN+rVV10 relaxation of a slab, 2 runs (72 atoms): 78 to 138 s each on 16 vCPUs (AMD EPYC)."]}